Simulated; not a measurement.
{"formula": "CaV0.5Al1.5O4", "space_group": "Pnma", "property": "random alloy", "of": {"alloy": "Ca(V1-xAlx)2O4", "x": 0.75}, "method": {"name": "r²SCAN+U (U = 1 eV on V) on a special quasirandom cell of 56 atoms, at 0 K and without the entropy of mixing; the gap is HSE06's without spin–orbit coupling, from that cell's highest filled level to its lowest empty one", "program": "The DFT code, and icet 4.0 for the arrangement", "known_error": "In our tests on seven magnetic oxides of Ti or V, HSE06's gap was 0.9 to 2.2 eV wider than the measured one."}, "notes": ["The gap is that of one small arrangement, whose outermost levels may lie on a few atoms, so it can differ in a larger cell.", "r²SCAN+U can choose the wrong magnetic order for an end member, or give one to a crystal that really has none.", "The cell holds only 4 V atoms, so it is a rough stand-in for a random alloy.", "The distances are means over each shared site's 6 nearest atoms.", "V is spread evenly over 2 kinds of site, though real atoms may prefer one.", "The formation energy is relative to fcc Ca, fcc Al, V's fitted energy and O₂'s fitted energy."], "values": {"band_gap_eV": 3.08, "mixing_energy_meV_per_atom": 11.7, "interaction_parameter_eV_per_shared_site": 0.218, "formation_energy_eV_per_atom": -3.226, "net_spin_moment_μB_per_atom": null, "mean_sizes_of_spin_moments_in_atomic_spheres_μB": {"V": 1.51}, "density_g_per_cm3": 4.15, "volume_Å3_per_atom": 9.71, "volume_above_vegards_law_percent": 0.2, "mean_nearest_neighbour_distances_Å": {"V–O": 2.02, "Al–O": 1.95}}, "structure": {"cell": {"a": 8.971, "b": 2.921, "c": 10.378}, "sites": [["Ca", "4c", 0.2434, 0.25, 0.1546], [{"V": 0.25, "Al": 0.75}, "4c", 0.0641, 0.25, 0.3887], [{"V": 0.25, "Al": 0.75}, "4c", 0.0806, 0.25, 0.8963], ["O", "4c", 0.0774, 0.25, 0.572], ["O", "4c", 0.2941, 0.25, 0.8446], ["O", "4c", 0.3852, 0.25, 0.5207], ["O", "4c", 0.4757, 0.25, 0.2835]], "relaxed_in": "r²SCAN+U", "starting_structure": "one between the relaxed CaV2O4 and CaAl2O4, both begun in the structure of CaV2O4, which is a measured one from the Crystallography Open Database"}, "ground_state": {"method": "r²SCAN+U", "program": "dft", "energy_above_hull_meV_per_atom": 35}, "notes_on_the_results": {"notes": ["Among measured and predicted phases the hull is of CaAl2O4 (P2_1/m) and CaV2O4 (P2_1/c), and lies 23 meV per atom below the end members in this structure, from which the mixing energy is taken.", "The cell's spins were started in the antiferromagnetic order that was found for CaV2O4, with its ions' orbitals filled as in the end members. No other start was tried, so a lower state may exist, and a real alloy's spins may be disordered. The mixing energy is taken from each end member's own lowest state, which for CaAl2O4 has no moments.", "The cell's net moment of 0.07 μB per atom doesn't count as a value, since it depends on how this one arrangement shares the atoms between the two directions of spin.", "The structure is the supercell's average, in CaV2O4's symmetry, and the atoms lie up to 0.10 Å from its sites. A learned potential took the relaxation's first steps, and DFT finished it."]}, "run_times": {"this_property": ["The learned potential PET-OMat, first guess at the structure, which DFT may not use (28 atoms): 9 s on 4 vCPUs (Intel Xeon).", "r²SCAN+U single point, 123 runs (spin-polarised): from 12 s (28 atoms, 32 k-points) to 2.2 min (28 atoms, 56 k-points, light settings) on 16 vCPUs (AMD EPYC), summing to 84 min.", "r²SCAN+U single point, 7 runs (28 atoms): from 11 s (56 k-points, light settings) to 5.2 min (128 k-points, spin-polarised) on 4 vCPUs, summing to 11 min.", "r²SCAN+U single point, 4 runs (spin-polarised): from 4 s (28 atoms, 40 k-points) to 5 s (56 atoms, 72 k-points) on one H100 GPU, summing to 19 s.", "r²SCAN+U search for the lowest filling of the orbitals, 4 runs (spin-polarised, light settings): from 99 s (56 atoms, 4 k-points) to 5.2 min (28 atoms, 10 k-points) on 4 vCPUs, summing to 14 min.", "r²SCAN+U relaxation, 15 runs (spin-polarised): from 25 s (28 atoms, 144 k-points, 2 steps) to 2.9 min (56 atoms, 45 k-points, 9 steps) on 16 vCPUs, summing to 23 min.", "r²SCAN+U relaxation, 2 runs (spin-polarised): 2.5 min (56 atoms, 16 k-points, 10 steps) and 3.4 min (28 atoms, 40 k-points, 9 steps) on 4 vCPUs.", "r²SCAN+U single point, 2 runs (28 atoms, 56 k-points, spin-polarised, light settings): 64 to 85 s each on 16 vCPUs (AMD EPYC).", "r²SCAN+U single point with band energies, 3 runs (56 atoms, 72 k-points, spin-polarised): from 70 s (bands at 19 k-points) to 2.2 min (bands at 69 k-points) on 16 vCPUs (AMD EPYC), summing to 5.0 min.", "The learned potential PET-MAD, first guess at the structure, which DFT may not use (56 atoms): 30 s on 4 vCPUs (AMD EPYC).", "r²SCAN single point, 4 runs: from 10 s (28 atoms, 162 k-points) to 17 s (56 atoms, 24 k-points, spin-polarised) on 16 vCPUs (AMD EPYC), summing to 59 s.", "r²SCAN relaxation, 3 runs (56 atoms): from 10 s (12 k-points, 2 steps) to 21 s (24 k-points, 7 steps) on 16 vCPUs (AMD EPYC), summing to 46 s.", "r²SCAN single point with band energies, 2 runs (28 atoms, 162 k-points): 9 s (bands at 4 k-points) and 15 s (bands at 78 k-points) on 16 vCPUs (AMD EPYC).", "The learned potential PET-OMat, relaxations of the shaken end members, with the choice of their supercell (56 atoms): 62 s on 4 vCPUs (AMD EPYC).", "icet and the learned potential PET-OMat, search for a special quasirandom structure, and its relaxation to start DFT from (56 atoms): 39 s on 4 vCPUs (Intel Xeon).", "r²SCAN+U relaxation (56 atoms, 18 k-points, spin-polarised, 5 steps): 1.9 min on 16 vCPUs (AMD EPYC).", "r²SCAN+U single point (56 atoms, 80 k-points, spin-polarised): 4.0 min on 16 vCPUs (AMD EPYC).", "r²SCAN+U single point with band energies, 2 runs (56 atoms, 80 k-points, spin-polarised): 4.1 min (bands at 22 k-points) and 5.2 min (bands at 75 k-points) on 16 vCPUs (AMD EPYC).", "HSE06 single point (56 atoms, 12 k-points, spin-polarised): 2.9 min on 16 vCPUs (AMD EPYC).", "Together these used 38 vCPU-hours and 19 s of an H100.", "Its runs, timed or not, include those on its pure end members."]}}